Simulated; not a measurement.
{"formula": "Ba3FeTa2O9", "space_group": "C2/m", "property": "electric field gradients and quadrupole couplings", "method": {"name": "r²SCAN+U (U = 2.5 eV on Fe)", "program": "dft", "known_error": "In our tests on 74 crystals, none a known magnet or with a U, 83 quadrupole couplings lay typically 10% from the measured ones, but small ones can be far off, and in four salts with nearly degenerate d orbitals Fe's Mössbauer splittings were mostly 1.6 to 3 times too large."}, "notes": ["The gradients are for atoms at rest. Vzz is the tensor's principal value of largest size. A coupling is the size of eQVzz/h, for the isotope's tabulated quadrupole moment Q (Stone, IAEA, INDC(NDS)-0833, 2021). A site's number counts its element's sites in the structure's order.", "Spin–orbit coupling is left out, which can move the gradients at and beside Ta. In our tests it moved some heavy elements' by next to nothing, and Bi's in Bi₂Se₃ by over half.", "The gradients are those of the magnetic state, whose order, uneven filling of the orbitals or slight distortion can give a site a gradient or an asymmetry that the structure's symmetry forbids. Where it makes a site's atoms differ, the largest is given. An NQR line leaves out the hyperfine field of that order, which would split it.", "The remaining notes are on the crystal's structure and ground state.", "In our tests on oxides, the gap in r²SCAN with a U missed measured ones by 0.5 eV on average, and was about as often too wide as too narrow.", "r²SCAN+U can choose the wrong magnetic order, or give one to a crystal that really has none.", "With a U, an order of the d orbitals can distort a crystal far more than it really does."], "caution": "The crystal's structure or ground state is in some doubt; see the notes after the results.", "structure": {"cell": {"a": 10.09, "b": 5.759, "c": 7.159, "beta": 90.31}, "sites": [["Ba", "2a", 0, 0, 0], ["Ba", "4i", 0.3346, 0, 0.6615], ["Fe", "2c", 0, 0, 0.5], ["Ta", "4i", 0.3334, 0, 0.174], ["O", "2b", 0, 0.5, 0], ["O", "4e", 0.25, 0.25, 0], ["O", "4i", 0.1751, 0, 0.3213], ["O", "8j", 0.0858, 0.2572, 0.6786]], "relaxed_in": "r²SCAN+U (U = 2.5 eV on Fe)", "starting_structure": "a calculated one, made by putting other elements into a structure from the Materials Project or the Crystallography Open Database and relaxing it with the learned potential PET-OMat"}, "values": {"sites": {"Ba1": {"Vzz_1e21_V_per_m2": 1.29, "asymmetry": 0.75, "isotope": "137Ba", "quadrupole_coupling_size_MHz": 7.34, "highest_NQR_line_MHz": 4.01}, "Ba2": {"Vzz_1e21_V_per_m2": 1.45, "asymmetry": 0.59, "isotope": "137Ba", "quadrupole_coupling_size_MHz": 8.28, "highest_NQR_line_MHz": 4.37}, "Fe": {"Vzz_1e21_V_per_m2": 18.9, "asymmetry": 0.11}, "Ta": {"Vzz_1e21_V_per_m2": 3.29, "asymmetry": 0.01, "isotope": "181Ta", "quadrupole_coupling_size_MHz": 252, "highest_NQR_line_MHz": 54.0}, "O1": {"Vzz_1e21_V_per_m2": 2.37, "asymmetry": 0.1, "Vzz_axis": "at 13° to its shortest bond (to Ta)", "isotope": "17O", "quadrupole_coupling_size_MHz": 1.47, "highest_NQR_line_MHz": 0.439}, "O2": {"Vzz_1e21_V_per_m2": 2.27, "asymmetry": 0.07, "Vzz_axis": "at 14° to its shortest bond (to Ta)", "isotope": "17O", "quadrupole_coupling_size_MHz": 1.41, "highest_NQR_line_MHz": 0.422}, "O3": {"Vzz_1e21_V_per_m2": 1.15, "asymmetry": 0.28, "Vzz_axis": "at 18° to its shortest bond (to Ta)", "isotope": "17O", "quadrupole_coupling_size_MHz": 0.712, "highest_NQR_line_MHz": 0.211}, "O4": {"Vzz_1e21_V_per_m2": 1.43, "asymmetry": 0.18, "Vzz_axis": "towards a neighbouring Fe", "isotope": "17O", "quadrupole_coupling_size_MHz": 0.886, "highest_NQR_line_MHz": 0.264}}}, "ground_state": {"method": "r²SCAN+U", "program": "dft", "energy_above_hull_meV_per_atom": 0, "magnetic_order": "antiferromagnetic"}, "notes_on_the_results": {"notes": ["By Löwdin's projections, O1's p orbital along the axis of Vzz holds 1.64 electrons, and the two across it 1.69 each on average; O2's p orbital along the axis of Vzz holds 1.64 electrons, and the two across it 1.69 each on average; O4's p orbital along the axis of Vzz holds 1.65 electrons, and the two across it 1.67 each on average. These counts move charge from anions to cations, so they compare only between sites with like neighbours, and to about 0.03 electron. In our tests an imbalance of under 0.2 electron followed the gradient poorly.", "The remaining notes are on the crystal's structure and ground state.", "The crystal's structure is within 0.1 Å of space group P-3m1.", "The crystal's relaxation began in space group P-3m1 with 15 atoms in the primitive cell, and didn't keep that symmetry.", "The lowest calculated mixture of competing phases rests on the fitted energy of Fe, with which that metal's compounds are usually off by 0.1 eV for each of its atoms, and seldom by over 0.3. Alloys and other metal-rich compounds of Fe are left out in r²SCAN+U, and one of them might lower the mixture.", "The electrons with a U may settle in several states, and this is the lowest that a search found in this cell."]}, "run_times": {"this_property": ["r²SCAN+U single point with electric field gradients (30 atoms, 120 k-points, spin-polarised): 74 s on 16 vCPUs (AMD EPYC).", "r²SCAN+U single point (30 atoms, 120 k-points, spin-polarised): 91 s on 16 vCPUs (AMD EPYC).", "Together these used 44 vCPU-minutes."]}}